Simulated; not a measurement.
{"formula": "Tb2Mo3Si4", "space_group": "P2_1/c", "property": "surface energy and work function", "of": {"face": "(0 1 0)", "termination": "TbMo, with Si at 0.24 Å beneath it as cut"}, "method": {"name": "r²SCAN on a slab", "program": "our DFT code", "known_error": "In our r²SCAN tests, work functions were 0.2 eV too low on average and up to 0.7 (37 faces of 16 crystals), and five elements' mean surface energies within 21% of measurement; compounds' are untested."}, "notes": ["The surface stress is rough: in our test on one face of a metal, it went from 0.8 to 1.9 N/m with the mesh and the thickness.", "The cut breaks 13.7 Mo–Si (2.53 to 2.70 Å), 13.7 Tb–Si (2.83 to 2.90 Å), 9.1 Tb–Mo (3.24 to 3.29 Å), 4.6 Mo–Mo (3.06 Å) and 4.6 Tb–Tb (3.55 Å) bonds per nm², for the two new faces together.", "The slab is bare and stoichiometric. A learned potential (PET-OMat) chose its cut and starting positions, from which r²SCAN relaxed it. A reconstruction may have been missed, and no other thickness was tried.", "The remaining notes are on the crystal's structure and ground state.", "Tb is calculated as trivalent, with its 4f electrons held in the core, so their moment and levels are left out. Its PAW file is pslibrary's, regenerated with an added f projector that was set by agreement with VASP."], "values": {"surface_energy_J_per_m2": 2.12, "work_function_eV": 3.26, "tensile_surface_stress_averaged_over_directions_N_per_m": 2.1, "outer_atoms_move_out_from_slab_middle_A": {"Mo": -0.27, "Tb": 0.09}}, "structure": {"cell": {"a": 6.855, "b": 6.917, "c": 6.747, "beta": 108.9}, "sites": [["Tb", "4e", 0.3091, 0.1695, 0.4376], ["Mo", "2a", 0, 0, 0], ["Mo", "4e", 0.2491, 0.6625, 0.2512], ["Si", "4e", 0.0057, 0.6313, 0.8726], ["Si", "4e", 0.4093, 0.5457, 0.6304]], "relaxed_in": "r²SCAN", "starting_structure": "a calculated one from the Materials Project", "slab": {"atoms": 36, "thickness_A": 13.8, "surface_cell": {"a": 6.75, "b": 6.86, "gamma": 108.9}}}, "ground_state": {"method": "r²SCAN", "program": "our DFT code", "energy_above_hull_meV_per_atom": 0, "magnetic_order_without_4f_moments": "none"}, "run_times": {"this_property": ["The learned potential PET-OMat, first guess at the structure, which DFT may not use (18 atoms): 11 s on 4 vCPUs (Intel Xeon).", "The learned potential PET-OMat, screening and relaxations of candidate slabs, 3 runs (at most 112 atoms): from 45 s (1 face) to 3.8 min (15 faces) on 16 vCPUs, summing to 5.5 min.", "Our DFT code, r²SCAN relaxation in a fixed cell, 4 runs (cell with vacuum, 6 steps): from 47 s (36 atoms, 36 k-points) to 2.2 min (72 atoms, 18 k-points) on 16 vCPUs (AMD EPYC), summing to 6.1 min.", "Our DFT code, r²SCAN single point, 8 runs: from 31 s (18 atoms, 720 k-points) to 2.3 min (36 atoms, 64 k-points, cell with vacuum) on 16 vCPUs, summing to 8.8 min.", "Together these used 5.5 vCPU-hours.", "These runs were for 4 cuts of its faces together."]}}